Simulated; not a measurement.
{"formula": "YPd4Si2", "space_group": "P4_2/mnm", "property": "plasma frequency and Fermi velocity", "method": {"name": "r²SCAN", "program": "The DFT code and BoltzTraP2 26.3.1", "known_error": "In our tests on 28 metals, its plasma frequencies missed the measured ones by 13% in the median and were mostly too high, most of all in the magnets Fe and FeSn, at 1.7 and 2.6 times the measured."}, "notes": ["BoltzTraP2 interpolated the bands from 612 irreducible k-points. The sums over the Fermi surface are at 300 K, without spin–orbit coupling. The plasma frequency is Drude's, unscreened. All electrons are taken to have one mean free path λ, which isn't calculated. Correlations that make electrons heavier are left out."], "values": {"plasma_frequency_eV": 4.07, "rms_fermi_velocity_1e5_m_per_s": 4.94, "resistivity_times_mean_free_path_1e-16_ohm_m2": 15.9, "lowest_plasma_frequency_eV": 3.73, "highest_plasma_frequency_eV": 4.68, "resistivity_times_mean_free_path_along_best_axis_1e-16_ohm_m2": 13.3, "resistivity_times_mean_free_path_along_worst_axis_1e-16_ohm_m2": 17.6}, "structure": {"cell": {"a": 7.83, "c": 3.709}, "sites": [["Y", "2a", 0, 0, 0], ["Pd", "8i", 0.1795, 0.5739, 0], ["Si", "4f", 0.2733, 0.2733, 0]], "relaxed_in": "r²SCAN", "starting_structure": "a calculated one from the Alexandria database"}, "ground_state": {"method": "r²SCAN", "program": "dft", "energy_above_hull_meV_per_atom": 32, "magnetic_order": "none"}, "notes_on_the_results": {"notes": ["The plasma frequency is 3.73 eV in the ab plane and 4.68 along c, with a root mean square of 4.07. On their own k-mesh, these sums have 0.42 states per eV and atom at the Fermi level.", "The resistivity times λ is 17.6 × 10⁻¹⁶ Ω m² in the ab plane and 13.3 along c, with a harmonic mean of 15.9."]}, "run_times": {"this_property": ["r²SCAN single point with band energies, 7 runs (14 atoms, 192 k-points): from 6 s (bands at 48 k-points) to 15 s (bands at 320 k-points) on 16 vCPUs (AMD EPYC), summing to 80 s.", "BoltzTraP2, band interpolation and Boltzmann transport, 4 runs (14 atoms, 7 bands): from 4 s (48 irreducible k-points) to 9 s (612 irreducible k-points) on 4 vCPUs (AMD EPYC), summing to 24 s.", "Together these used 23 vCPU-minutes."]}}